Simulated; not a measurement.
{"formula": "BaTeO3", "space_group": "P2_1/m", "property": "electronic permittivity and Born charges", "method": {"name": "HSE06 perturbation theory, with the ions held, on the structure from r²SCAN", "program": "dft", "known_error": "In our tests of HSE06 on 19 crystals without moments, the electronic permittivity was typically 2% from the measured one, and at worst 35% too low."}, "notes": ["The indices and the reflectance, at normal incidence, hold well below the gap and above the vibrations, and the polarisability is by Clausius and Mossotti's relation. A single permittivity is a mean over directions, and the single index and the reflectance follow from the mean electronic permittivity. The principal indices are listed lowest first, and the birefringence is their spread.", "Tensors have x along a and y in the plane of a and b, and a Born tensor is that of the atom at its site's listed position, with a row for each direction of the field. An element's sites are numbered in the structure's order.", "The structure's stability wasn't tested in HSE06.", "The values leave out spin–orbit coupling.", "The remaining notes are on the crystal's structure and ground state.", "The gap in r²SCAN is typically 20 to 30% too narrow, by our tests."], "structure": {"cell": {"a": 4.638, "b": 5.937, "c": 7.102, "beta": 106.33}, "sites": [["Ba", "2e", 0.1608, 0.25, 0.3107], ["Te", "2e", 0.4292, 0.25, 0.8505], ["O", "2e", 0.8453, 0.25, 0.8872], ["O", "4f", 0.3223, 0.0123, 0.672]], "relaxed_in": "r²SCAN", "starting_structure": "a measured one from the Crystallography Open Database"}, "values": {"electronic_permittivity": 3.49, "refractive_index": 1.87, "principal_refractive_indices": [1.79, 1.878, 1.932], "birefringence": 0.142, "reflectance_below_the_gap": 0.092, "electronic_polarisability_Å3_per_formula_unit": 10.2, "electronic_permittivity_tensor": [[3.69, 0, 0.15], [0, 3.53, 0], [0.15, 0, 3.25]], "born_charges_e": [{"site": "Ba", "mean": 2.76, "tensor": [[2.78, 0, 0.1], [0, 2.68, 0], [0.04, 0, 2.81]]}, {"site": "Te", "mean": 2.86, "tensor": [[3.46, 0, 0.53], [0, 2.9, 0], [0.5, 0, 2.23]]}, {"site": "O1", "mean": -1.94, "tensor": [[-3.3, 0, -0.04], [0, -1.24, 0], [-0.53, 0, -1.29]]}, {"site": "O2", "mean": -1.84, "tensor": [[-1.47, -0.28, -0.29], [-0.03, -2.17, -0.68], [-0.01, -0.21, -1.88]]}]}, "ground_state": {"method": "r²SCAN", "program": "dft", "energy_above_hull_meV_per_atom": 0, "magnetic_order": "none"}, "run_times": {"this_property": ["HSE06 single point (10 atoms, 16 k-points): 9 s on 16 vCPUs (AMD EPYC).", "HSE06 DFPT permittivity and Born charges with their ground state, 2 runs (10 atoms): 3.5 min (16 k-points) and 8.0 min (48 k-points) on 16 vCPUs (AMD EPYC).", "Together these used 3.1 vCPU-hours."]}}